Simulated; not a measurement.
{"formula": "Sr2Mg5In5", "space_group": "Pmmm", "property": "Bader charges", "method": {"name": "r²SCAN, with Bader's analysis of the density", "program": "our DFT code", "known_error": "In our tests on over 100 crystals, our DFT code's and VASP's mean charges of an element differed by 0.01 e in the median, and by about 0.3 e at most, in perchlorates, where our DFT code's match a calculation with all the electrons."}, "notes": ["Sites are numbered by element in the order of the structure's list, and are given only where an element's atoms differ by 0.05 e or more.", "A Bader charge is not an oxidation state: in a salt it's usually smaller, and in an alloy it also counts how the atoms share the space.", "Our own script averages the atoms' charges, and gives any maximum of the density on a bond between two like atoms of a non-metal or metalloid to those atoms.", "Electrons between the atoms, as in an electride, count as an atom's unless the density has a maximum there."], "structure": {"cell": {"a": 4.798, "b": 6.252, "c": 10.928}, "sites": [["Sr", "1a", 0, 0, 0], ["Sr", "1g", 0, 0.5, 0.5], ["Mg", "1d", 0.5, 0, 0.5], ["Mg", "4v", 0.5, 0.2483, 0.2492], ["In", "1f", 0.5, 0.5, 0], ["In", "2q", 0, 0, 0.3298], ["In", "2r", 0, 0.5, 0.1796]], "relaxed_in": "r²SCAN", "starting_structure": "a calculated one from the Alexandria database"}, "values": {"mean_charges_e": {"Sr": 1.34, "Mg": 1.18, "In": -1.72}, "charges_of_unlike_sites_e": {"Mg1": 1.1, "Mg2": 1.2, "In1": -1.06, "In2": -2.36, "In3": -1.41}, "mean_basin_volumes_Å3": {"Sr": 23.2, "Mg": 12.3, "In": 44.0}}, "ground_state": {"method": "r²SCAN", "program": "our DFT code", "energy_above_hull_meV_per_atom": 86, "magnetic_order": "none"}, "run_times": {"this_property": ["Our DFT code, r²SCAN single point with Bader charges (12 atoms, 288 k-points): 10 s on 16 vCPUs (AMD EPYC)."]}}